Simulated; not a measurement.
{"formula": "CsNa2LaCl6", "space_group": "R3", "property": "effective masses", "method": {"name": "r²SCAN+rVV10 without spin–orbit coupling or phonons, as the bare bands' conductivity masses, averaged over each edge's carriers at 300 K", "program": "The DFT code and BoltzTraP2 26.3.1"}, "notes": ["A carrier's mass is the harmonic mean over directions.", "The distance to the next band is the least at one k-point, among the states within 0.1 eV of the edge.", "Values are capped at 50 mₑ. A heavier mass is only rough, and the interpolation's noise can make it far too light.", "Coordinates of k are in the reciprocal axes of the conventional cell.", "The remaining notes are on the crystal's structure and ground state.", "The gap of a halide in r²SCAN+rVV10 is typically 25 to 35% too narrow, by our tests."], "caution": "Some of these results are doubtful; see the notes after them.", "values": {"electron_mass_mₑ": "over 50", "electron_masses_by_direction_mₑ": {"in the ab plane": "over 50", "along c": "over 50"}, "electron_density_of_states_mass_mₑ": 47, "effective_density_of_conduction_states_at_300_K_per_cm3": 8.1e+21, "conduction_bottom_at": "zone-boundary point k = (0, 0, 1.5)", "distance_to_the_next_conduction_band_eV": 0.03, "hole_mass_mₑ": 6.1, "hole_masses_by_direction_mₑ": {"in the ab plane": 4.3, "along c": 36}, "hole_density_of_states_mass_mₑ": 18, "effective_density_of_valence_states_at_300_K_per_cm3": 1.9e+21, "valence_top_at": "near k = (0, 0.28, 0.72)", "distance_to_the_next_valence_band_eV": 0.0}, "structure": {"cell": {"a": 7.27, "c": 19.415}, "sites": [["Cs", "3a", 0, 0, 0], ["Na", "3a", 0, 0, 0.2224], ["Na", "3a", 0, 0, 0.7378], ["La", "3a", 0, 0, 0.5387], ["Cl", "9b", 0.0167, 0.3343, 0.8101], ["Cl", "9b", 0.1281, 0.7814, 0.3043]], "relaxed_in": "r²SCAN+rVV10", "starting_structure": "a calculated one from the Alexandria database"}, "ground_state": {"method": "r²SCAN+rVV10", "program": "dft", "energy_above_hull_meV_per_atom": 61, "magnetic_order": "none"}, "notes_on_the_results": {"notes": ["The conduction band comes within 0.02 eV of its bottom at a point near k = (0, 0.28, 0.72) too.", "Electrons, whose edge lies at the zone-boundary point k = (0, 0, 1.5): 1200 mₑ in the ab plane and 3200 along c, with a harmonic mean of 1600. Their band comes within 0.02 eV of that edge at a point near k = (0, 0.28, 0.72), where the gap counts as direct. Their density-of-states mass, with all bands and valleys, is 47.2 mₑ. At the edge's own wavevector, the next band lies 0.05 eV higher. Among the states within 0.1 eV of the edge, that vertical distance falls to about 0.03 eV.", "HSE06 puts the conduction bottom at zone-boundary point k = (0.5, 0, 0.5), so the electrons' masses may differ from these.", "With spin–orbit coupling the valence top is at Γ, so the holes' masses may differ from these."], "on_the_method": {"known_error": "We have no test on bands as narrow as its electrons' and holes', whose masses depend strongly on the functional, and whose real carriers often hop as small polarons."}}, "run_times": {"this_property": ["r²SCAN+rVV10 single point with band energies, 5 runs (10 atoms, 50 k-points): from 10 s (bands at 40 k-points) to 29 s (bands at 320 k-points) on 16 vCPUs (Intel Xeon), summing to 1.9 min.", "r²SCAN+rVV10 single point with band energies (10 atoms, 50 k-points, bands at 1 k-point): 18 s on 4 vCPUs (Intel Xeon).", "BoltzTraP2, band interpolation and Boltzmann transport (10 atoms, 13 bands, 481 irreducible k-points): 8 s on 4 vCPUs (AMD EPYC).", "Together these used 33 vCPU-minutes."]}}